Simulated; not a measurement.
{"formula": "Ca3Ti2O7", "space_group": "I4/mmm", "property": "spin–orbit splittings at the band edges", "method": {"name": "r²SCAN with spin–orbit coupling", "program": "dft", "known_error": "In our tests on 11 semiconductors with no atom heavier than tellurium, r²SCAN's split-off energies were typically 5% under the measured ones (in Carrier and Wei, arXiv:cond-mat/0403409), while its gaps are usually too narrow, and its spin splittings have had only one test against measurement (Sakano et al., arXiv:1205.3005)."}, "notes": ["The bands, and so the gap, were made self-consistent with spin–orbit coupling, with no atom moved.", "The crystal has an inversion, which with time reversal keeps every level twofold, so no band's spins are split.", "Coordinates of k are in the reciprocal axes of the conventional cell.", "The remaining notes are on the crystal's structure and ground state.", "The gap in r²SCAN is typically 20 to 30% too narrow, by our tests."], "values": {"r²SCAN_gap_without_the_coupling_eV": 2.3, "r²SCAN_gap_with_the_coupling_eV": 2.3, "valence_top_at": "zone-boundary point k = (0.5, 0.5, 0)", "conduction_bottom_at": "Γ", "valence_spin_splitting_meV": 0, "valence_spin_splitting_coefficient_α_eV_Å": 0, "conduction_spin_splitting_meV": 0, "conduction_spin_splitting_coefficient_α_eV_Å": 0}, "measured": ["Measured on Ca3Ti2O7 (Cmc21): band gap 3.94 eV (single crystal, 300 K, optical absorption)."], "structure": {"cell": {"a": 3.842, "c": 19.48}, "sites": [["Ca", "2a", 0, 0, 0], ["Ca", "4e", 0, 0, 0.1851], ["Ti", "4e", 0, 0, 0.3993], ["O", "2b", 0, 0, 0.5], ["O", "4e", 0, 0, 0.3003], ["O", "8g", 0, 0.5, 0.0987]], "relaxed_in": "r²SCAN", "starting_structure": "a guess, made by putting other elements into another crystal's structure, and relaxing or resizing it with learned potentials"}, "ground_state": {"method": "r²SCAN", "program": "dft", "energy_above_hull_meV_per_atom": 47, "magnetic_order": "none"}, "notes_on_the_results": {"notes": ["Without the coupling, neither edge is a threefold level that lies clear of the other bands, so no split-off energy is given.", "The remaining notes are on the crystal's structure and ground state.", "Another structure of this formula, one from the Materials Project in space group Cmc2_1, lies 36 meV per atom below the crystal."]}, "run_times": {"this_property": ["r²SCAN+SOC single point with band energies (12 atoms, 72 k-points, with a search for the band edges over many further k-points): 10 s on 16 vCPUs (AMD EPYC)."]}}